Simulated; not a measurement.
{"molecule": "ReI2", "what": "The cross section and rate for the ionisation of rhenium diiodide by electrons, with its polarisability, in the gas", "formula": "I2Re", "about": "Each species is calculated as one molecule in vacuum, in its lowest form found. Molecules are chosen to fill series, and some have never been made.", "series": ["The ions of MI2, in the gas", "The ions of ReX2, in the gas", "The ions of ReIₙ, in the gas"], "method": {"structure": "The lowest form found of the neutral, a sextet, from starts that the learned potential OrbMol-v2 proposed. It was relaxed in ωB97X-D3(BJ), in PySCF.", "cross_section": "The binary-encounter-Bethe (BEB) model of Kim and Rudd (Phys. Rev. A 50, 3954), a formula with no fitted constant, on the binding and kinetic energies of Hartree–Fock orbitals from PySCF 2.15.1. Those are in def2-TZVP. The level with the largest share (87%) of the orbital that ωB97X-D3(BJ)'s ion lacks is moved to ωB97M-V's vertical ionisation energy, as is any that lies above that, and the others keep Hartree–Fock's energies, which are often too deep. The rates depend strongly on those levels, so they're rougher than the peak. It's the total over all the ions that a collision gives, but leaves out excitation followed by autoionisation. Orbitals of like energies are listed together. Atoms beyond Ne have that basis uncontracted, and SBKJC core potentials, after Huo and Kim (Chem. Phys. Lett. 319, 576). Ionisation from those cores is left out.", "on_G₀W₀'s_levels": "The same sum, on ωB97X-D3(BJ)'s orbitals in that basis, with their binding energies from PySCF's G₀W₀ (density-fitted, by analytic continuation), and with no level moved. Each estimates a band of the photoelectron spectrum, without spin–orbit coupling, though beyond about 20 eV a real band often breaks up into satellites. Levels that DFT puts deeper than 40 eV only keep DFT's energies, and are marked so. A level's make-up is Löwdin's, in the free atoms' orbitals. Each spin has levels of its own, which only roughly stand for the ion's multiplets.", "dipole_and_polarisability": "ωB97M-V without its VV10 term, in PySCF, with all electrons in x2c-TZVPPall and diffuse functions. The polarisability is the electronic part alone, from the dipole in small static fields."}, "checks_against_measurements": ["On 1 measured peak cross section of a transition metal's compound, BEB on Hartree–Fock's levels is off by 0.30 Å² (2.0%), but that is too few to judge. BEB on G₀W₀'s levels is off by 9.7%.", "The rates, and the cross sections away from the peak, aren't checked.", "On 23 measured first photoelectron bands of transition metals' compounds (mostly closed shells), G₀W₀ is off by a mean of 0.25 eV (2.6%) and at most 0.7 eV, which passes the limit of 5% that was set beforehand. Their deeper levels aren't checked.", "On 16 measured polarisabilities (of hydrides, halides, three metallocenes and OsO4), ωB97M-V is off by a mean of 0.31 Å³ (3.6%), which passes the limit of 6% that was set beforehand, as do its trends. It had no case like this one, so this counts as unchecked."], "doubts": ["Some of these results are doubtful; see the notes after them."], "vertical_ionisation_energy_eV": {"ωB97M-V": 8.66, "PBE0-D3(BJ)": 8.37, "r²SCAN-D4": 8.21, "B2GP-PLYP-D3(BJ)": 8.43, "CCSD(T)": 8.41}, "Hartree–Fock_orbitals_[binding_eV,kinetic_eV,electrons]": [[9.4, 21.6, 2, "moved to the ionisation energy"], [10.3, 12.5, 2], [10.6, 12.8, 4], [10.9, 16.1, 2], [11.9, 25.7, 1], [12.8, 16.0, 1], [13.9, 50.9, 2], [14.4, 30.0, 1], [14.6, 43.2, 2], [24.0, 10.9, 3], [24.5, 11.1, 1], [55.2, 54.5, 3], [63.3, 52.5, 3], [99.0, 40.2, 1], [104.6, 38.8, 1]], "BEB_cross_section_Å²": {"10 eV": 0.317, "12 eV": 1.81, "15 eV": 4.73, "20 eV": 8.73, "30 eV": 13.0, "50 eV": 15.4, "70 eV": 15.2, "100 eV": 14.0, "200 eV": 10.4, "500 eV": 5.8, "1000 eV": 3.45}, "its_peak": {"eV": 56, "Å²": 15.4}, "BEB_rate_coefficient_for_Maxwellian_electrons_m³_per_s": {"kT = 2 eV": {"value": 8.7e-16, "with_the_methods'_highest_and_lowest_ionisation_energies": [8.7e-16, 1e-15]}, "kT = 3 eV": {"value": 6e-15, "with_the_methods'_highest_and_lowest_ionisation_energies": [6e-15, 6.6e-15]}, "kT = 5 eV": {"value": 3.3e-14, "with_the_methods'_highest_and_lowest_ionisation_energies": [3.3e-14, 3.4e-14]}, "kT = 10 eV": {"value": 1.4e-13, "with_the_methods'_highest_and_lowest_ionisation_energies": [1.4e-13, 1.4e-13]}}, "on_G₀W₀'s_levels": {"G₀W₀_levels_[binding_eV,kinetic_eV,electrons,make-up]": [[8.7, 28.6, 2, "73% I 5p, 27% Re 5d"], [9.8, 12.7, 2, "98% I 5p"], [10.2, 12.8, 2, "99% I 5p"], [10.3, 15.3, 3, "88% I 5p"], [10.5, 16.3, 1, "97% I 5p"], [10.7, 30.9, 1, "47% Re 5d, 44% Re 6s"], [11.2, 49.9, 2, "99% Re 5d"], [12.0, 34.9, 2, "72% Re 5d, 27% I 5p"], [12.2, 17.3, 1, "68% I 5p"], [13.0, 23.6, 1, "54% I 5p, 30% Re 5d"], [20.7, 11.1, 3, "94% I 5s"], [21.2, 11.1, 1, "83% I 5s"], [51.7, 54.2, 3, "100% Re 5p", "DFT's"], [55.2, 53.3, 3, "100% Re 5p", "DFT's"], [90.4, 40.6, 1, "99% Re 5s", "DFT's"], [93.0, 40.0, 1, "99% Re 5s", "DFT's"]], "BEB_cross_section_Å²": {"10 eV": 0.298, "12 eV": 2.21, "15 eV": 5.7, "20 eV": 10.0, "30 eV": 14.7, "50 eV": 17.2, "70 eV": 16.9, "100 eV": 15.5, "200 eV": 11.5, "500 eV": 6.39, "1000 eV": 3.79}, "its_peak": {"eV": 54, "Å²": 17.2}, "BEB_rate_coefficient_for_Maxwellian_electrons_m³_per_s": {"kT = 2 eV": 1e-15, "kT = 3 eV": 7.1e-15, "kT = 5 eV": 3.8e-14, "kT = 10 eV": 1.6e-13}, "agreement": "Its first level, at 8.69 eV, is 3% below ωB97M-V's vertical ionisation energy without its spin–orbit shift. Its peak is 12% above that on Hartree–Fock's levels, and its rate at kT = 3 eV is 18% above theirs."}, "in_ωB97M-V": {"dipole_moment_D": 0.0, "mean_polarisability_Å³": 17.4}, "atoms_in_ωB97X-D3(BJ)_Å": "Re 0.000 0.000 0.000; I 2.417 -0.218 0.887; I -2.417 0.218 -0.887", "notes_on_the_results": {"doubts": ["In the reference determinant of B2GP-PLYP-D3(BJ), ReI2⁺ at the neutral's structure is a mixture of spins (⟨S²⟩ is 6.49, against 6.00 for a pure quintet), which makes B2GP-PLYP-D3(BJ) less sure."]}, "run_times": ["ωB97X-D3(BJ) relaxations of a neutral species, with its vibrations, and its single points in four functionals and with spin–orbit coupling, and its ions at that structure, its Hartree–Fock orbitals and its dipole in small fields, in PySCF (3 atoms): 567 s on 8 vCPUs (AMD EPYC).", "ωB97X-D3(BJ) single points of a neutral and its cation, with the neutral's Hartree–Fock orbitals and G0W0 levels, in PySCF (3 atoms): 67 s on 4 vCPUs (AMD EPYC)."]}